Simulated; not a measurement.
{"formula": "C20H13N3OS", "space_group": "P-1", "property": "orbital make-up of the electronic states", "method": {"name": "r²SCAN+rVV10, with Löwdin's projections of the states", "program": "our DFT code", "known_error": "In our tests on 61 crystals, our DFT code and VASP agreed within 0.05 eV on a centre and 1 point on a share nine times in ten, but another choice of orbitals often changes a share by 10 to 60% of itself, and typically moves a centre by 0.1 eV, or by 0.3 for an early metal's d and 0.7 for a metal's p."}, "notes": ["Our DFT code projects the states on free atoms' orbitals, made orthogonal by Löwdin's method, and our own script averages over energy, so counts and shares are approximate.", "A shell's centre is the mean energy of the middle 80% of its filled states, over all its element's atoms, and its marks are the means around their 10% and 90% points. Its count includes its share of the bonds, so a formally empty shell has one too.", "Energies are from the valence-band top, and states are counted down to −12 eV. A shell may have gaps between its marks, so its centre is a mean and needn't be a level. Weight in a distant band can pull a mark far out, and the centre too.", "The shares of the highest filled and the lowest empty state are means over any states that are degenerate with them. Those within 0.3 eV can differ, since a flatter band nearby can outweigh that state.", "The rest of the states lies in shells that aren't named, such as most elements' outer s, or in no orbital, as between the atoms."], "caution": "Some of these results are doubtful; see the notes after them.", "structure": {"cell": {"a": 8.77, "b": 8.965, "c": 10.227, "alpha": 112.13, "beta": 91.66, "gamma": 91.9}, "sites": [["C", "2i", 0.0172, 0.2297, 0.1462], ["C", "2i", 0.0275, 0.5262, 0.2533], ["C", "2i", 0.0763, 0.3814, 0.1572], ["C", "2i", 0.091, 0.6813, 0.2578], ["C", "2i", 0.088, 0.4885, 0.6559], ["C", "2i", 0.1009, 0.8205, 0.3824], ["C", "2i", 0.0975, 0.7893, 0.7699], ["C", "2i", 0.1496, 0.6934, 0.136], ["C", "2i", 0.1513, 0.6442, 0.6689], ["C", "2i", 0.1634, 0.9391, 0.7822], ["C", "2i", 0.1729, 0.9614, 0.3862], ["C", "2i", 0.2212, 0.8346, 0.1382], ["C", "2i", 0.2279, 0.0639, 0.7888], ["C", "2i", 0.2376, 0.968, 0.2652], ["C", "2i", 0.3186, 0.1935, 0.7804], ["C", "2i", 0.3921, 0.461, 0.8625], ["C", "2i", 0.4058, 0.1086, 0.1679], ["C", "2i", 0.4258, 0.1569, 0.6745], ["C", "2i", 0.4822, 0.72, 0.3351], ["C", "2i", 0.5015, 0.4358, 0.7617], ["H", "2i", 0.0618, 0.1234, 0.0675], ["H", "2i", 0.0562, 0.8169, 0.4785], ["H", "2i", 0.1382, 0.5901, 0.0369], ["H", "2i", 0.1637, 0.3836, 0.0848], ["H", "2i", 0.1829, 0.0677, 0.4827], ["H", "2i", 0.2637, 0.8398, 0.0415], ["H", "2i", 0.3338, 0.1129, 0.0801], ["H", "2i", 0.3781, 0.5814, 0.9405], ["H", "2i", 0.3983, 0.7444, 0.4155], ["H", "2i", 0.4349, 0.0326, 0.6038], ["H", "2i", 0.4261, 0.4644, 0.239], ["H", "2i", 0.4754, 0.003, 0.1306], ["H", "2i", 0.4813, 0.2163, 0.2112], ["O", "2i", 0.3167, 0.1073, 0.2816], ["N", "2i", 0.1534, 0.3667, 0.5549], ["N", "2i", 0.2623, 0.6358, 0.5791], ["N", "2i", 0.3017, 0.3445, 0.8739], ["S", "2i", 0.2797, 0.4469, 0.4877]], "relaxed_in": "r²SCAN+rVV10", "starting_structure": "a measured one from the Crystallography Open Database"}, "values": {"filled_shells": {"C 2p": {"electrons_per_atom": 2.7, "centre_eV": -5.24, "lower_mark_eV": -9.8, "upper_mark_eV": -1.5}, "H 1s": {"electrons_per_atom": 0.7, "centre_eV": -6.13, "lower_mark_eV": -10.0, "upper_mark_eV": -3.5}, "O 2p": {"electrons_per_atom": 4.2, "centre_eV": -4.99, "lower_mark_eV": -8.5, "upper_mark_eV": -1.5}, "N 2p": {"electrons_per_atom": 3.6, "centre_eV": -4.22, "lower_mark_eV": -9.4, "upper_mark_eV": -1.6}, "S 3p": {"electrons_per_atom": 3.1, "centre_eV": -4.81, "lower_mark_eV": -8.9, "upper_mark_eV": -1.7}}, "shares_within_0.3_eV_of_the_valence_band_top_percent": {"C 2p": 82, "O 2p": 9, "N 2p": 7, "H 1s": 1, "the rest": 1}, "shares_within_0.3_eV_of_the_conduction_band_bottom_percent": {"C 2p": 52, "N 2p": 26, "S 3p": 18, "O 2p": 1, "the rest": 3}, "shares_of_the_highest_filled_state_percent": {"C 2p": 83, "O 2p": 10, "N 2p": 5, "H 1s": 1, "the rest": 1}, "shares_of_the_lowest_empty_state_percent": {"C 2p": 50, "N 2p": 26, "S 3p": 19, "O 2p": 1, "the rest": 4}}, "ground_state": {"method": "r²SCAN+rVV10", "program": "our DFT code", "energy_above_hull_meV_per_atom": 297, "magnetic_order": "none"}, "notes_on_the_results": {"notes": ["What a shell has below the lowest energy that is counted, as in the 2s bands of N, O and F, is left out, so its count can be short. That limit may run through a band here, so the marks and centres of H 1s may depend on it.", "The remaining notes are on the crystal's structure and ground state.", "Its volume ends 6% smaller than in the measured structure from which it began. The calculation leaves out thermal and zero-point expansion.", "In our tests on crystals of molecules, so narrow a gap in r²SCAN+rVV10 was typically 25 to 40% narrower than HSE06's, which may itself be too narrow."]}, "run_times": {"this_property": ["Our DFT code, r²SCAN+rVV10 single point with density of states (76 atoms, 3×3×3 k-mesh, 294-point k-mesh for the density of states): 5.6 min on 16 vCPUs (Intel Xeon)."]}}